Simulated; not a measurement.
{"formula": "RbErZnS3", "space_group": "Cmcm", "property": "refractive index and optical absorption", "method": {"name": "r²SCAN+rVV10 by independent particles, moved to HSE06's gap, without excitons, local fields, phonons or spin–orbit coupling", "program": "our DFT code", "known_error": "We have no test with 4f electrons held in the core, and in our tests on 54 other crystals with direct gaps over 1.2 eV, it missed the refractive index measured below the gap by 3% on average."}, "notes": ["The 4f electrons of Er are held in the core, so every transition from or to them is missing, and the real crystal can absorb light below these onsets.", "The onsets share the error of HSE06's gap. In our tests on six semiconductors with 4f electrons in the core, HSE06's gap was narrower than the measured one, mostly an edge of absorption, by 0.35 eV on average and by up to 0.6.", "Coordinates of k are in the reciprocal axes of the conventional cell.", "The remaining notes are on the crystal's structure and ground state.", "Er is calculated as trivalent, with its 4f electrons held in the core, so their moment and levels are left out. Its PAW file is pslibrary's, regenerated with an added f projector that was set by agreement with VASP.", "The gap in r²SCAN+rVV10 is usually too narrow, but the 4f levels that are left out, above all Pr's and Tb's, can really lie inside a wide gap, and make the real one narrower still."], "values": {"refractive_index_at_long_wavelengths": 2.16, "electronic_permittivity": 4.67, "refractive_index_at_589_nm": 2.25, "refractive_index_at_589_nm_by_polarisation": {"along a": 2.28, "along b": 2.17, "along c": 2.29}, "birefringence_at_long_wavelengths": 0.104, "birefringence_at_589_nm": 0.123, "abbe_number": 19, "onset_of_direct_absorption_at_1_per_μm_eV": 3.79, "onset_above_band_gap_eV": 0.14, "onset_of_direct_absorption_at_10_per_μm_eV": 4.4, "direct_absorption_at_589_nm_per_μm": 0, "efficiency_of_an_ideal_solar_cell_0.5_μm_thick_by_direct_absorption_percent": 0.3}, "structure": {"cell": {"a": 3.939, "b": 14.511, "c": 10.389}, "sites": [["Rb", "4c", 0, 0.2591, 0.25], ["Er", "4a", 0, 0, 0], ["Zn", "4c", 0, 0.5405, 0.25], ["S", "4c", 0, 0.9441, 0.25], ["S", "8f", 0, 0.379, 0.5601]], "relaxed_in": "r²SCAN+rVV10", "starting_structure": "a calculated one, made by putting other elements into a structure from the Materials Project or the Crystallography Open Database and relaxing it with the learned potential PET-OMat"}, "ground_state": {"method": "r²SCAN+rVV10", "program": "our DFT code", "energy_above_hull_meV_per_atom": 2, "magnetic_order_without_4f_moments": "none"}, "notes_on_the_results": {"notes": ["Every transition is moved up by 0.62 eV, which makes the least direct gap 3.75 eV, as in HSE06. The band gap in HSE06 is 3.65 eV, and without phonons nothing is absorbed between the two.", "The transition across r²SCAN+rVV10's least direct gap, at the zone-boundary point k = (0, 1, 0), is weak: its Kane energy 2|p|²/m is 0.87 eV, as a mean over polarisations (2.6 along a, 0.00 along b and 0.00 along c). The first transition at that point whose mean Kane energy is 1 eV or more lies 0.76 eV higher.", "Some polarisation reaches 1 per μm at 3.75 eV, and at 3.96 eV all of them do, a spread of 0.21 eV. By axis, it is first reached at 3.75 eV along a, 3.96 eV along b and 3.94 eV along c.", "Up to 11 eV, the mean ε₂, smoothed by 0.1 eV, has peaks of 7.4 at 5.3 eV, 6.7 at 6.1 eV, 7.1 at 7.5 eV and 6.8 at 8.3 eV."]}, "run_times": {"this_property": ["Our DFT code, HSE06 single point with band energies (12 atoms, 24 k-points, bands at 4 k-points): 80 s on 16 vCPUs (Intel Xeon).", "Our DFT code, r²SCAN+rVV10 single point with independent-particle optics (12 atoms, 81 k-points, 115 bands, k·p interpolation between the k-points): 89 s on 4 vCPUs (Intel Xeon).", "Our DFT code, r²SCAN+rVV10 single point with independent-particle optics (12 atoms, 81 k-points, 1 k-point for the optics, 35 empty bands): 41 s on 4 vCPUs (Intel Xeon).", "Together these used 30 vCPU-minutes."]}}